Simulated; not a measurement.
{"formula": "NaTi2Cl7", "space_group": "P2_1/m", "property": "magnetic ground state among collinear orders", "method": {"name": "r²SCAN+U+rVV10 (U = 1.4 eV on Ti)", "program": "dft", "known_error": "On oxides and halides with a U in our tests, it told rightly whether a magnet has a net moment or is an antiferromagnet in 158 of 184, missed measured ordered moments by 0.3 μB on average, and gave an order to 10 of 11 that really have none. Its competing phases and elements may have used any of our builds. Put on one zero, their energies agreed within 0.13 meV per atom in nine of ten, but about one magnetic run in fifty ended in another state."}, "notes": ["The moments are spins alone, and a site's is that within a sphere whose radius is about 0.4 of its atom's shortest bond.", "In our tests on five chlorides and bromides, the gap in r²SCAN with a U was up to 1.5 eV too narrow.", "A U can give moments to a compound with one d electron that really has none, as it does the metal SrVO₃, and VO₂, whose ions really pair."], "caution": "Some of these results are doubtful; see the notes after them.", "values": {"magnetic_order": "antiferromagnetic", "kind_of_order_is_decided_in_this_method": true, "net_moment_μB_per_formula_unit": 0.0, "site_moments_μB": {"Ti": [0.78, -0.78]}, "list_of_orders": [{"order": "the ground state's order (spins opposed in none of the Ti–Ti pairs at 3.28 Å, all at 3.53 Å, all at 5.70 Å and all at 6.13 Å)", "energy_meV_per_magnetic_atom": -10.3}, {"order": "spins opposed in none of the Ti–Ti pairs at 3.28 Å, all at 3.53 Å, none at 5.70 Å and all at 6.13 Å", "energy_meV_per_magnetic_atom": -10.3}, {"order": "spins opposed in none of the Ti–Ti pairs at 3.28 Å, all at 3.53 Å, none at 5.70 Å and none at 6.13 Å", "energy_meV_per_magnetic_atom": -10.2}, {"order": "spins opposed in none of the Ti–Ti pairs at 3.28 Å, all at 3.53 Å, all at 5.70 Å and none at 6.13 Å", "energy_meV_per_magnetic_atom": -10.2}, {"order": "spins opposed in all of the Ti–Ti pairs at 3.28 Å, all at 3.53 Å, none at 5.70 Å and none at 6.13 Å", "energy_meV_per_magnetic_atom": -7.2}, {"order": "parallel spins", "energy_meV_per_magnetic_atom": 0}]}, "structure": {"cell": {"a": 6.334, "b": 11.425, "c": 7.046, "beta": 95.37}, "sites": [["Na", "2e", -0.101, 0.25, -0.0552], ["Ti", "4f", 0.3938, 0.1062, 0.347], ["Cl", "2e", 0.0927, 0.25, 0.3386], ["Cl", "2e", 0.5192, 0.25, 0.115], ["Cl", "2e", 0.558, 0.25, 0.5813], ["Cl", "4f", 0.2359, 0.5134, 0.1173], ["Cl", "4f", 0.2725, 0.0005, 0.6149]], "relaxed_in": "r²SCAN+U+rVV10 (U = 1.4 eV on Ti)", "starting_structure": "a guess, made by putting other elements into another crystal's structure, and relaxing or resizing it with learned potentials"}, "ground_state": {"method": "r²SCAN+U+rVV10", "program": "dft", "energy_above_hull_meV_per_atom": 48}, "notes_on_the_results": {"notes": ["By their coarse meshes of k-points, the list's energies can be several meV off.", "The crystal's relaxation moved far from the starting structure.", "The crystal's strongest bonds, judged by their lengths, formed layers before its relaxation, and now form a three-dimensional network.", "Spins are parallel out to 3.29 Å, and opposed in all of the Ti–Ti pairs at 3.43 Å. The spins form alternating (101) layers, 2.2 to 2.3 Å apart.", "This is the lowest state found from 18 collinear starts. The list's distances and energies, per Ti, are from rougher runs with fewer k-points, on the structure relaxed from parallel spins. With the two compared states relaxed and with the full k-points, this state lies 16.2 meV per Ti below parallel spins. The list leaves out further states, from −7.2 up.", "The electrons with a U may settle in several states, and this is the lowest that a search found in this cell."]}}